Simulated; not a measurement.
{"formula": "Ti", "space_group": "P6_3/mmc", "property": "shifts of the vibrations at Γ with pressure", "method": {"name": "harmonic modes at Γ, from force constants by perturbation theory in r²SCAN, in cells with 2% less and more volume, with the shape and atoms relaxed", "program": "The DFT code, with our own scripts for the modes and their slopes", "known_error": "In our only test on a metal, Sb, the slope was nearly twice the measured one, while in 14 insulators without moments, half of 62 measured slopes, all under 10 cm⁻¹ per GPa, were met within 0.4."}, "notes": ["A Grüneisen parameter is −d ln ν/d ln V, and a slope is that times the frequency over the bulk modulus, both at zero pressure and 0 K.", "In our tests, two codes' Grüneisen parameters differed by up to 0.15 for lines above 170 cm⁻¹, and mostly by up to 0.4 for those from 90 to 150, and none under 90 was compared. For a line near 90 cm⁻¹ that pressure softens fast, they were −5.9 and −4.4.", "The k-points can move a metal's low modes far: in our tests a denser mesh raised one by half in one metal, and made a large imaginary one real in another.", "The remaining notes are on the crystal's structure and ground state.", "A real form can lie above another if it is made at high pressure or temperature. DFT can also misrank two forms, as r²SCAN puts rutile above anatase, and hcp Co above bcc."], "caution": "The crystal's structure or ground state is in some doubt; see the notes after the results.", "values": {"highest_mode_slope_cm-1_per_GPa": 5.7, "highest_mode_gruneisen_parameter": 4.0, "least_gruneisen_parameter_of_modes_from_50_cm-1": -0.1, "modes": [{"frequency_cm-1": 147, "symmetry": "E2g", "allowed_in": "Raman", "gruneisen_parameter": -0.1, "slope_cm-1_per_GPa": -0.2}, {"frequency_cm-1": 167, "symmetry": "B1g", "allowed_in": "neither Raman nor infrared", "gruneisen_parameter": 4.0, "slope_cm-1_per_GPa": 5.7}], "bulk_modulus_GPa": 117, "percent_change_of_axes_for_1_percent_of_volume": {"a": 0.33, "c": 0.33}}, "measured": ["Measured: bulk modulus 114 GPa (hcp alpha phase, compression experiment).", "Measured: bulk modulus 108.4 GPa (α (hcp), 293 K).", "Measured: bulk modulus 106.4 GPa (300 K)."], "structure": {"cell": {"a": 2.936, "c": 4.638}, "sites": [["Ti", "2c", "1/3", "2/3", 0.25]], "relaxed_in": "r²SCAN", "starting_structure": "a measured one from the Crystallography Open Database"}, "ground_state": {"method": "r²SCAN", "program": "dft", "energy_above_hull_meV_per_atom": 22, "magnetic_order": "none"}, "notes_on_the_results": {"notes": ["A separate calculation of its harmonic spectrum, by frozen waves, found no imaginary mode at its own wavevectors.", "The remaining notes are on the crystal's structure and ground state.", "The crystal lies 22 meV per atom above another structure of this formula, one from the Materials Project in space group P6/mmm."]}, "run_times": {"this_property": ["r²SCAN relaxation in a fixed cell, 5 runs (2 atoms, 7,406 k-points, 1 step): 7 to 10 s each on 4 vCPUs (AMD EPYC), summing to 45 s.", "r²SCAN DFPT Γ-point phonons with their ground state, 3 runs (2 atoms, 6,776 k-points): 27 to 46 s each on 16 vCPUs (AMD EPYC), summing to 1.8 min.", "Together these used 31 vCPU-minutes."]}}